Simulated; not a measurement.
{"defect": "In in place of Al", "place": "5.3 Å into the amorphous Al₂O₃ from interface 1, amorphous In₃GaZn₂O₈ under amorphous Al₂O₃", "stack": "amorphous Al₂O₃ on amorphous In₃GaZn₂O₈", "series": ["In on the Al site of amorphous Al₂O₃ in a stack of amorphous Al₂O₃ on amorphous In₃GaZn₂O₈, by its depth at interface 1, amorphous In₃GaZn₂O₈ under amorphous Al₂O₃"], "model": "The clean cell has 270 atoms and is 11.0 × 11.0 Å in the plane. It repeats 15 Å of amorphous In₃GaZn₂O₈ and 12 Å of amorphous Al₂O₃, with no vacuum. The periodic stack has 15 Å of amorphous In₃GaZn₂O₈ and 12 Å of amorphous Al₂O₃, with two abrupt interfaces and no hydrogen. Both glasses were melted and quenched together, with walls to keep their cations from mixing, on the learned potential NEP89, and then annealed on the learned potential PET-MAD, while a restraint kept the layers from polarising along the normal. This one was chosen from 8 that r²SCAN relaxed, by their energies, gaps, built-in fields and odd coordinations. It was quenched as InGaZnO₄, and In then replaced half of the Ga, evenly in depth and on the sites with more neighbours. r²SCAN aged it by keeping whichever of 882 local disturbances lowered it, and relaxed its atoms and its period at a fixed area. The glass rearranged on that replacement, with atoms moving by up to 2.1 Å, so a site may have other neighbours than in the InGaZnO₄ stack. It is one model of many possible local structures.", "method": "Plane-wave PAW DFT in our DFT code, with waves that fade out about a cutoff of 510 eV and end at 561, the one k-point (¼, ¼, ¼) and 0.01 eV of Gaussian smearing. The meta-GGA r²SCAN and the screened hybrid HSE06 each relaxed all the atoms, at a fixed lattice. The learned potential PET-MAD, which knows no charge, relaxed 44 starts near this site and proposed 6 forms. Rough neutral single points, and then the relaxed states' orbitals, suggested which charges could be stable with the Fermi level between about -0.2 and 3.9 eV on HSE06's scale below. No charge past ±4 was tried, nor past ±2 in a cell that differs from the clean one only by an O atom or an added H. r²SCAN relaxed the likeliest forms, and some that were built by rule, with the charge 0 or −1. In each charge that it held, it also relaxed any new form among the lowest two that another learned potential found from those forms and 32 or more distortions. That search had two rounds, whose starts and forms are counted together, repeats included. The second had more and other distortions, and handed up to twice as many forms to r²SCAN. HSE06 relaxed the lowest of them and further starts, with the charge 0 or −1. Each charge's lowest state was then solved again, in every functional, with a free spin and a search for lower electronic states. A charge counts only if it stays at the defect. Its periodic images are removed by this study's own solution of Komsa and Pasquarello's model, with a Gaussian charge and a fitted dipole between layers of calculated permittivity, lined up at the far atoms. As a check, HSE06 relaxed each state again in a cell of twice the area, without that search. A layer's band edges are calculated apart, in the same functional on a k-mesh, and lined up by the potential at its inner atoms. They are the bulk material's, and lack a thin layer's confinement, though a monolayer's are those of the lone sheet. A crystal's have r²SCAN's shift from spin–orbit coupling, which nothing else has, and a glass's lie in the tails of its bands. No energy has vibrations or temperature.", "known_errors": "Against 10 measured levels of dangling bonds at Si and SiC under SiO₂, HSE06 was 0.58 eV off on average (28% of the gap). That failed our check, as it did no better between like cases than predicting no change. On Si its +1/0 levels were on average 0.31 eV too low (28%), and its 0/−1 levels 0.13 eV too high (12%). On SiC those of a C adatom over a second-layer C, which may not be the measured centre, were 2.01 eV too high (62%). Against 46 measured levels of main-group defects in bulk crystals, placed in the middle of such stacks' channels, HSE06 gave a value for 43, and was 0.13 eV off on average (7% of the gap). That missed our marks, but beat predicting no change between like cases. Against 24 measured levels of transition metals placed likewise, HSE06 was 0.18 eV off on average (13% of the gap). That passed our check. Against 9 measured levels in insulators, which are less surely assigned, HSE06 gave a value for 7, and was 0.54 eV off on average (8% of the insulator's calculated gap), mostly too low. That missed our marks, but beat predicting no change between like cases. Against 36 measured valence offsets at insulators, HSE06 was 0.73 eV off on average (36% of their size), mostly too low. That missed our marks, but beat predicting no change between like cases. HSE06's isotropic hyperfine couplings were a median of 22% from 9 measured ones. That missed our marks, but beat predicting no change between like cases. A 4×4 k-mesh moved r²SCAN's formation energies of seven defects by up to 0.03 eV (about 1%) in a stack on Si that is 12 Å wide, and a Si vacancy's by 0.18 eV (about 5%) in one of 11 Å. The search for forms had one round unless the method says two, and it can miss a lower one, above all in a glass. After one round, a harder search put some charge over 0.1 eV lower in r²SCAN in 18 of 70 random defects, by 0.55 eV on average (19% of those formation energies) and up to 1.3. After two, a third round did so in 8 of 50 others, by 0.47 eV on average (23% of those formation energies) and up to 1.0. A state with fewer than two unpaired electrons had our DFT code's light search for lower electronic states, and its standard one lowered none of 180 such states. In 139 defects, VASP's r²SCAN levels on the same structures differed by 0.02 eV on average (0.8% of the first layer's HSE06 gap).", "notes": ["None of the other charges that were tried gave HSE06 a deep level in that range. This cell can't show a shallow level.", "The defect may have further levels in its own layer's wider gap, since a charge whose orbital lies in the bands of amorphous In₃GaZn₂O₈ can't be kept on it here."], "conventions": "Edges, levels and orbitals count from each functional's own valence edge of amorphous In₃GaZn₂O₈, where that layer comes nearest to the defect. A formation energy has the Fermi level there, and exchanges atoms with tetragonal In and fcc Al. A solid element has its r²SCAN structure, a dense k-mesh, and no spin unless it's Cr, Mn, Fe, Co or Ni. A hybrid's energy for a metal is a doubtful zero, as the program often warned there of an unstable state, and its search lowered Co and Ni by 0.1 to 0.3 eV an atom. Atoms keep their numbers in the clean stack. The near atoms' places count from the defect's centre, with z across the layers. Each is at its periodic image nearest that, so a bond may cross the cell's edge. An IAO charge is an atom's charge in our DFT code's intrinsic atomic orbitals.", "the_site_in_the_clean_stack_in_HSE06": {"atoms": [{"atom": "Al174", "bonds_angstrom": ["O 1.745", "O 1.791", "O 1.829", "O 1.867", "O 2.085"], "iao_charge": 1.34}]}, "band_edges_eV": {"HSE06": {"amorphous In₃GaZn₂O₈": {"valence": 0.0, "conduction": 2.26}, "amorphous Al₂O₃": {"valence": -0.09, "conduction": 5.35}}, "HISS": {"amorphous In₃GaZn₂O₈": {"valence": 0.0, "conduction": 3.19}, "amorphous Al₂O₃": {"valence": -0.18, "conduction": 6.33}}, "TASK": {"amorphous In₃GaZn₂O₈": {"valence": 0.0, "conduction": 2.07}, "amorphous Al₂O₃": {"valence": -0.21, "conduction": 5.9}}, "r²SCAN": {"amorphous In₃GaZn₂O₈": {"valence": 0.0, "conduction": 1.18}, "amorphous Al₂O₃": {"valence": -0.11, "conduction": 4.26}}}, "lowest held charges as the Fermi level rises through the gap of amorphous In₃GaZn₂O₈": {"HSE06": ["0"], "HISS": ["0"], "TASK": ["0"], "r²SCAN": ["0"]}, "charge_states": [{"charge": "0", "formation_energy_eV": {"HSE06": 4.71, "HISS": 4.77, "r²SCAN": 4.57}, "in_HSE06": {"net_spin_moment_mu_B": 0, "atoms": [{"atom": "In271", "bonds_angstrom": {"O196": 1.944, "O217": 2.022, "O270": 2.034, "O98": 2.182, "O79": 2.309}, "iao_charge": 1.33}], "new_bonds_angstrom": {"O79–In271": 2.31, "O98–In271": 2.18, "O196–In271": 1.94, "O217–In271": 2.02, "O270–In271": 2.03}, "largest_move_of_a_host_atom_angstrom": {"within 5 Å": 0.34, "beyond": 0.11}, "included_correction_for_periodic_images_eV": 0.0, "near_atoms_angstrom": {"In271": [0.0, 0.0, 0.0], "O196": [1.9, -0.24, 0.35], "O217": [-1.54, -0.72, 1.1], "O270": [-0.37, 1.82, -0.83], "O98": [-0.65, -0.53, -2.01], "O79": [0.29, -2.29, 0.02], "O236": [-1.0, 1.68, 1.94], "Al157": [-0.73, 1.3, -2.5], "Al151": [-2.5, 0.78, 1.42], "Al156": [2.27, -2.0, 0.1], "Al154": [0.04, -2.49, -1.76], "Al161": [-1.14, -2.42, 1.48], "Al150": [-0.86, 3.11, 0.32], "O210": [1.67, -1.79, -2.34], "O234": [0.72, 3.26, 1.15], "Al189": [3.54, 0.43, 0.03], "O233": [-2.72, 2.36, 0.23]}}, "change of HSE06's formation energy in a cell of twice the area, eV": 0.0}], "to_add_to_HSE06's_formation_energies_eV": {"with Al from amorphous Al₂O₃ that is in equilibrium with the element O": -7.49}, "charges_tried_and_not_held": {"HSE06": {"−1": "an electron lay in the stack's own empty states, wholly or in part"}, "r²SCAN": {"−1": "an electron lay in the stack's own empty states, wholly or in part"}}, "agreement_of_the_functionals": {"formation_energies_of_one_sign": "1 of 1"}, "run_times": ["r²SCAN relaxation in our DFT code (270 atoms): 64 s on 16 vCPUs (AMD EPYC).", "search of the defect's forms with the learned potential PET-MAD, 2 runs (270 atoms): 195 to 289 s each on 16 vCPUs (Intel Xeon).", "r²SCAN single point with a search for lower states in our DFT code (270 atoms): 129 s on 16 vCPUs (AMD EPYC).", "r²SCAN rough single points on the proposed forms in our DFT code (270 atoms): 78 s on 16 vCPUs (AMD EPYC).", "r²SCAN relaxation in our DFT code, 3 runs (270 atoms): 13 to 19 s each on one H100.", "relaxations with a learned potential, and not DFT, 2 runs (270 atoms): 9 to 12 s each on one shared H100.", "r²SCAN single point with a search for lower states in our DFT code (270 atoms): 24 s on one H100.", "HSE06 relaxation in our DFT code, 2 runs (270 to 540 atoms): 25 to 32 s each on one H200.", "HSE06 single point with a search for lower states in our DFT code (270 atoms): 598 s on 32 vCPUs (AMD EPYC).", "HSE06 relaxation in our DFT code, 3 runs (270 to 540 atoms): 18 to 50 s each on one H100.", "HSE06 single point with a search for lower states in our DFT code (270 atoms): 41 s on one H100.", "HISS single point with a search for lower states in our DFT code (270 atoms): 52 s on one H100.", "HISS single point with a search for lower states in our DFT code (270 atoms): 909 s on 32 vCPUs (Intel Xeon).", "TASK single point with a search for lower states in our DFT code (270 atoms): 15 s on one H100.", "TASK single point with a search for lower states in our DFT code (270 atoms): 136 s on 16 vCPUs (AMD EPYC)."]}